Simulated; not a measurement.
{"formula": "LiSbBr6", "space_group": "C2/m", "property": "Bader charges", "method": {"name": "r²SCAN+rVV10, with Bader's analysis of the density", "program": "our DFT code", "known_error": "In our tests on over 100 crystals, our DFT code's and VASP's mean charges of an element differed by 0.01 e in the median, and by about 0.3 e at most, in perchlorates, where our DFT code's match a calculation with all the electrons."}, "notes": ["A Bader charge is not an oxidation state: in a salt it's usually smaller, and in an alloy it also counts how the atoms share the space.", "Our own script averages the atoms' charges, and gives any maximum of the density on a bond between two like atoms of a non-metal or metalloid to those atoms.", "The values leave out spin–orbit coupling."], "caution": "The crystal's structure or ground state is in some doubt; see the notes after the results.", "values": {"mean_charges_e": {"Li": 0.91, "Sb": 1.82, "Br": -0.45}, "mean_basin_volumes_Å3": {"Li": 3.9, "Sb": 15.0, "Br": 38.7}}, "structure": {"cell": {"a": 8.462, "b": 13.144, "c": 6.679, "beta": 129.51}, "sites": [["Li", "2a", 0, 0, 0], ["Sb", "2c", 0, 0, 0.5], ["Br", "4i", 0.3169, 0, 0.5252], ["Br", "8j", 0.1593, 0.1364, 0.8576]], "relaxed_in": "r²SCAN+rVV10", "starting_structure": "a calculated one from the Alexandria database"}, "ground_state": {"method": "r²SCAN+rVV10", "program": "our DFT code", "energy_above_hull_meV_per_atom": 36, "magnetic_order": "none"}, "notes_on_the_results": {"notes": ["The basins leave out 12% of the cell, where the density is under 0.001 electrons per bohr³.", "The remaining notes are on the crystal's structure and ground state.", "At its size, the gap in r²SCAN+rVV10 is typically 20 to 40% too narrow, by our tests, and can be under half the real one."]}, "run_times": {"this_property": ["Our DFT code, r²SCAN+rVV10 single point with Bader charges (8 atoms, 144 k-points): 33 s on 4 vCPUs (Intel Xeon)."]}}